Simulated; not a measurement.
{"formula": "CsHg(NO3)Cl2", "space_group": "P6_3/mmc", "property": "electric field gradients and quadrupole couplings", "method": {"name": "r²SCAN", "program": "dft", "known_error": "These runs use's own PAW data, which differ from the ground state's."}, "notes": ["The gradients are for atoms at rest. Vzz is the tensor's principal value of largest size. A coupling is the size of eQVzz/h, for the isotope's tabulated quadrupole moment Q (Stone, IAEA, INDC(NDS)-0833, 2021).", "Spin–orbit coupling is left out, which can move the gradients at and beside Hg. In our tests it moved some heavy elements' by next to nothing, and Bi's in Bi₂Se₃ by over half.", "We haven't compared a gradient at Hg with measurement, so the known error doesn't cover it.", "The remaining notes are on the crystal's structure and ground state.", "The gap in r²SCAN is typically 20 to 30% too narrow, by our tests."], "caution": "Some of these results are doubtful; see the notes after them.", "values": {"sites": {"Cs": {"Vzz_1e21_V_per_m2": 7.99, "asymmetry": 0.0, "isotope": "133Cs", "quadrupole_coupling_size_MHz": 0.663, "highest_NQR_line_MHz": 0.142}, "Hg": {"Vzz_1e21_V_per_m2": -55.5, "asymmetry": 0.0, "Vzz_axis": "along c (towards a neighbouring Cl)", "isotope": "201Hg", "quadrupole_coupling_size_MHz": 519, "highest_NQR_line_MHz": 260}, "N": {"Vzz_1e21_V_per_m2": 0.098, "asymmetry": 0.0, "isotope": "14N", "quadrupole_coupling_size_MHz": 0.049, "highest_NQR_line_MHz": 0.037}, "Cl": {"Vzz_1e21_V_per_m2": 23.0, "asymmetry": 0.0, "isotope": "35Cl", "quadrupole_coupling_size_MHz": 45.4, "highest_NQR_line_MHz": 22.7}, "O": {"Vzz_1e21_V_per_m2": 21.1, "asymmetry": 0.8, "isotope": "17O", "quadrupole_coupling_size_MHz": 13.0, "highest_NQR_line_MHz": 3.56}}}, "structure": {"cell": {"a": 5.934, "c": 11.501}, "sites": [["Cs", "2a", 0, 0, 0], ["Hg", "2c", "1/3", "2/3", 0.25], ["N", "2d", "1/3", "2/3", 0.75], ["Cl", "4f", "1/3", "2/3", 0.0494], ["O", "6h", 0.7889, 0.5778, 0.25]], "relaxed_in": "r²SCAN", "starting_structure": "a calculated one from the Open Quantum Materials Database"}, "ground_state": {"method": "r²SCAN", "program": "dft", "energy_above_hull_meV_per_atom": 0, "magnetic_order": "none"}, "notes_on_the_results": {"notes": ["Where the asymmetry is near 1, Vzz's sign and axis say little."]}, "run_times": {"this_property": ["r²SCAN single point with electric field gradients (16 atoms, 196 k-points): 41 s on 4 vCPUs (Intel Xeon)."]}}